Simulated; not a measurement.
{"formula": "Fe6SiB2", "space_group": "Immm", "property": "Bader charges", "method": {"name": "r²SCAN, with Bader's analysis of the density", "program": "our DFT code", "known_error": "In our tests on over 100 crystals, our DFT code's and VASP's mean charges of an element differed by 0.01 e in the median, and by about 0.3 e at most, in perchlorates, where our DFT code's match a calculation with all the electrons."}, "notes": ["Sites are numbered by element in the order of the structure's list, and are given only where an element's atoms differ by 0.05 e or more.", "A Bader charge is not an oxidation state: in a salt it's usually smaller, and in an alloy it also counts how the atoms share the space.", "Our own script averages the atoms' charges, and gives any maximum of the density on a bond between two like atoms of a non-metal or metalloid to those atoms.", "Electrons between the atoms, as in an electride, count as an atom's unless the density has a maximum there.", "The remaining notes are on the crystal's structure and ground state.", "r²SCAN puts the magnetic metals Cr, Fe and Co too low in energy beside many of their compounds, so one that has been made can seem unstable, most of all where that element is among its competing phases.", "r²SCAN can give a metal moments that are too large, or that the real one lacks, and can choose the wrong order."], "values": {"mean_charges_e": {"Fe": 0.27, "Si": -0.2, "B": -0.71}, "charges_of_unlike_sites_e": {"Fe1": 0.24, "Fe2": 0.31, "Fe3": 0.27, "Si1": -0.01, "Si2": -0.38}, "mean_basin_volumes_Å3": {"Fe": 10.2, "Si": 12.4, "B": 8.0}}, "structure": {"cell": {"a": 6.641, "b": 6.911, "c": 7.832}, "sites": [["Fe", "8l", 0, 0.212, 0.2473], ["Fe", "8m", 0.3003, 0, 0.3233], ["Fe", "8n", 0.2893, 0.1949, 0], ["Si", "2a", 0, 0, 0], ["Si", "2c", 0.5, 0.5, 0], ["B", "4g", 0, 0.357, 0], ["B", "4j", 0.5, 0, 0.1146]], "relaxed_in": "r²SCAN", "starting_structure": "a calculated one from the Alexandria database"}, "ground_state": {"method": "r²SCAN", "program": "our DFT code", "energy_above_hull_meV_per_atom": 73, "magnetic_order": "ferromagnetic"}, "run_times": {"this_property": ["Our DFT code, r²SCAN single point with Bader charges (18 atoms, 8×8×8 k-mesh, spin-polarised): 69 s on 16 vCPUs (AMD EPYC)."]}}